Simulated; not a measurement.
{"formula": "Y4GeTe2S", "space_group": "P2/m", "property": "electric field gradients and quadrupole couplings", "method": {"name": "r²SCAN+rVV10", "program": "dft", "known_error": "In our tests on 74 crystals, 83 quadrupole couplings of various elements lay typically 10% from the measured ones, and within 25% four times in five, though small ones can be far off."}, "notes": ["The gradients are for atoms at rest. Vzz is the tensor's principal value of largest size. A coupling is the size of eQVzz/h, for the isotope's tabulated quadrupole moment Q (Stone, IAEA, INDC(NDS)-0833, 2021). A site's number counts its element's sites in the structure's order.", "Spin–orbit coupling is left out, which can move the gradients at and beside Te. In our tests it moved some heavy elements' by next to nothing, and Bi's in Bi₂Se₃ by over half."], "caution": "Some of these results are doubtful; see the notes after them.", "values": {"sites": {"Y1": {"Vzz_1e21_V_per_m2": -4.09, "asymmetry": 0.07}, "Y2": {"Vzz_1e21_V_per_m2": 4.33, "asymmetry": 0.24}, "Ge": {"Vzz_1e21_V_per_m2": -0.88, "asymmetry": 0.55, "isotope": "73Ge", "quadrupole_coupling_size_MHz": 4.17, "highest_NQR_line_MHz": 0.678}, "Te1": {"Vzz_1e21_V_per_m2": 4.87, "asymmetry": 0.25}, "Te2": {"Vzz_1e21_V_per_m2": 6.25, "asymmetry": 0.46}, "S": {"Vzz_1e21_V_per_m2": -0.8, "asymmetry": 0.74, "Vzz_axis": "along a", "isotope": "33S", "quadrupole_coupling_size_MHz": 1.34, "highest_NQR_line_MHz": 0.731}}}, "structure": {"cell": {"a": 7.154, "b": 4.154, "c": 7.416, "beta": 108.95}, "sites": [["Y", "2m", 0.2621, 0, 0.7872], ["Y", "2n", 0.2379, 0.5, 0.2171], ["Ge", "1a", 0, 0, 0], ["Te", "1f", 0, 0.5, 0.5], ["Te", "1g", 0.5, 0, 0.5], ["S", "1e", 0.5, 0.5, 0]], "relaxed_in": "r²SCAN+rVV10", "starting_structure": "a calculated one from the Alexandria database"}, "ground_state": {"method": "r²SCAN+rVV10", "program": "dft", "energy_above_hull_meV_per_atom": 14, "magnetic_order": "none"}, "notes_on_the_results": {"notes": ["By Löwdin's projections, S's p orbital along the axis of Vzz holds 1.58 electrons, and the two across it 1.58 each on average. These counts move charge from anions to cations, so they compare only between sites with like neighbours, and to about 0.03 electron. In our tests an imbalance of under 0.2 electron followed the gradient poorly.", "At Y1, Y2, Ge, Te1 and Te2, a coarser mesh of k-points may change the gradient by up to a quarter, or by 0.04 × 10²¹ V/m² where it is small."]}, "run_times": {"this_property": ["r²SCAN+rVV10 single point with electric field gradients, 2 runs (8 atoms): 20 s (936 k-points) and 33 s (1,936 k-points) on 16 vCPUs (AMD EPYC).", "r²SCAN+rVV10 single point (8 atoms, 420 k-points): 15 s on 16 vCPUs (AMD EPYC).", "Together these used 18 vCPU-minutes."]}}